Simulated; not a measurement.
{"formula": "MoSi", "space_group": "P2_13", "property": "plasma frequency and Fermi velocity", "method": {"name": "r²SCAN", "program": "The DFT code and BoltzTraP2 26.3.1", "known_error": "In our tests on 28 metals, its plasma frequencies missed the measured ones by 13% in the median and were mostly too high, most of all in the magnets Fe and FeSn, at 1.7 and 2.6 times the measured."}, "notes": ["BoltzTraP2 interpolated the bands from 121 irreducible k-points. The sums over the Fermi surface are at 300 K, without spin–orbit coupling. The plasma frequency is Drude's, unscreened. All electrons are taken to have one mean free path λ, which isn't calculated. Correlations that make electrons heavier are left out."], "caution": "The crystal's structure or ground state is in some doubt; see the notes after the results.", "values": {"plasma_frequency_eV": 3.85, "rms_fermi_velocity_1e5_m_per_s": 3.66, "resistivity_times_mean_free_path_1e-16_ohm_m2": 12.4}, "structure": {"cell": {"a": 4.858}, "sites": [["Mo", "4a", 0.3633, 0.3633, 0.3633], ["Si", "4a", 0.6519, 0.6519, 0.6519]], "relaxed_in": "r²SCAN", "starting_structure": "a calculated one from the Alexandria database"}, "ground_state": {"method": "r²SCAN", "program": "dft", "energy_above_hull_meV_per_atom": 107, "magnetic_order": "none"}, "notes_on_the_results": {"notes": ["On their own k-mesh, these sums have 0.61 states per eV and atom at the Fermi level.", "The remaining notes are on the crystal's structure and ground state.", "Another structure of this formula, one from Alexandria in space group P4/nmm, lies 50 meV per atom below the crystal."]}, "run_times": {"this_property": ["r²SCAN single point with band energies, 2 runs (8 atoms, 432 k-points): 15 s (bands at 48 k-points) and 21 s (bands at 121 k-points) on 4 vCPUs (Intel Xeon).", "r²SCAN single point with band energies (8 atoms, 432 k-points, bands at 320 k-points): 19 s on 16 vCPUs (Intel Xeon).", "BoltzTraP2, band interpolation and Boltzmann transport, 2 runs (8 atoms): 4 s (6 bands, 48 irreducible k-points) and 5 s (7 bands, 121 irreducible k-points) on 4 vCPUs (AMD EPYC).", "Together these used 8.1 vCPU-minutes."]}}